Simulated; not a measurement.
{"material": "Pd₂As on BeTe(001)", "family": "metallic compounds on III–V and II–VI semiconductors", "design": {"semiconductor": "BeTe", "face": "(001)", "contact": "Pd2As"}, "name": "Pd₂As on BeTe(001)", "semiconductor": "BeTe", "semiconductor_face": "(001)", "contact": "Pd2As", "contact_structure": "relaxed from COD 9012381", "contact_space_group": "Cmc2_1", "spin": "none, so any magnetic order is left out", "terminating_element": null, "segregated_element": null, "method": "Periodic cells of alternating semiconductor and contact, each with two interfaces and its own orientation of the contact, which takes the strain. The learned potential PET-MAD chose each cell's endings and arrangement. Our DFT code then relaxed all but the semiconductor's middle in r²SCAN (PAW, 480 eV). A barrier joins r²SCAN's Fermi level to the bulk's HSE06 band edges through the electrostatic potential in that middle, with spin–orbit coupling in the valence edge. It and the interface energy are means of the cell's two interfaces. The interface energy is against the bulk semiconductor and the strained contact, whose strain energy is the learned potential's, at the chemical potentials given, which are in the middle of any range that is left free, and against the pure element for any added atoms. That with no reservoir has each cell at the potentials that favour it least, of those that the two crystals allow. A relaxation has settled once its forces are under 0.12 eV/Å and the next step promises under 0.03 eV, or once they are under 0.35 eV/Å and two steps have gained under 0.03 eV.", "check_against_measurements": {"summary": "This method failed its comparison with measurements on such contacts. Against 47 published barriers of cleanly laid contacts on III–V crystals, nearly all pure metals and two on an antimony-covered face, it was 0.30 eV off (root mean square), and 0.19 eV too low on average. The difference between two contacts on one crystal was 0.22 eV off, which is worse than the 0.17 eV of predicting none, though the difference between two semiconductors under one metal did beat that. These compounds, the ordered alloys and interface energies are unchecked. So these values are this method's, and aren't known to be a real contact's.", "properties": {}}, "notes": ["arsenic's chemical potential is against its layers as r²SCAN relaxed them, which lie much further apart than in grey arsenic", "every interface is clean and at 0 K; the search lets the outer 3 to 4 Å of each crystal mix, which for a reactive metal can take up most or all of the contact, as that may be only 11 Å thick", "the search is short and can miss the lowest arrangement, and the barriers have no image lowering or band bending", "the k-mesh is shifted to leave out the zone's centre, so states at a band's very edge aren't sampled; a negative barrier means that the Fermi level lies in the band, and its size is rough", "VASP supplied the band edges' small steps from the k-mesh to the true extrema, and the spin–orbit shift", "the comparison with measurements above has no II–VI crystal; in a separate one, electron barriers on ZnS, ZnTe and CdTe were nearly 0.4 eV too low"], "caution": "Some of these results are doubtful; see the notes after them.", "electron_barrier_eV": 2.11, "hole_barrier_eV": 0.3, "hse06_band_gap_eV": 2.41, "interface_energy_J_per_m2": 0.86, "interface_energy_with_no_reservoir_J_per_m2": 1.39, "values_are": "means over the cells", "cells_without_a_result": 0, "barrier_standard_error_eV": 0.4, "barrier_standard_error_is": "from the difference between a cell's two interfaces", "chemical_potentials_against_the_elements_eV": {"Be": -0.47, "Te": -0.47, "Pd": -0.28, "As": -0.57}, "cells": [{"contact_face": "(010)", "contact_strains_percent": [-3.7, -6.7], "area_angstrom2": 80.1, "formula": "As19Be41Pd50Te45", "electron_barrier_eV": 2.11, "hole_barrier_eV": 0.3, "interface_energy_J_per_m2": 0.86, "rough_electron_barriers_at_the_semiconductors_upper_and_lower_faces_from_the_field_in_its_middle_eV": [1.71, 2.51], "k_mesh": [4, 4, 1], "largest_force_eV_per_angstrom": 0.073, "relaxation_settled": true, "thickest_mixed_layer_angstrom": 3.1, "contact_atoms": 69, "contact_atoms_over_3.6_angstrom_from_the_semiconductors": 38, "structure_from_the_learned_potential": {"lattice_angstrom": [[4.002, 8.005, 0.0], [-8.005, 4.002, 0.0], [-0.92, 2.911, 38.534]], "species": ["Pd", "Pd", "Pd", "Pd", "As", "As", "As", "Be", "Pd", "Pd", "Be", "Pd", "Pd", "Pd", "Pd", "Pd", "Pd", "Te", "Te", "Pd", "Te", "Te", "Te", "Be", "Be", "Be", "Te", "Te", "Te", "Te", "Te", "Be", "Be", "Be", "Be", "Be", "Te", "Te", "Te", "Te", "Te", "Be", "Be", "Be", "Be", "Be", "Te", "Te", "Te", "Te", "Te", "Be", "Be", "Be", "Be", "Be", "Te", "Te", "Te", "Te", "Te", "Be", "Be", "Be", "Be", "Be", "Te", "Te", "Te", "Te", "Te", "Be", "Be", "Be", "Be", "Be", "Te", "Te", "Te", "Te", "Te", "Be", "Be", "Be", "Be", "Be", "Te", "Te", "Te", "Te", "Te", "Be", "Be", "Be", "Be", "Be", "Te", "Te", "Te", "Te", "Te", "Pd", "Pd", "Pd", "Pd", "Pd", "Be", "As", "As", "Pd", "Pd", "Pd", "Pd", "As", "As", "Pd", "Pd", "Pd", "Pd", "Pd", "Pd", "Pd", "Pd", "As", "As", "As", "As", "Pd", "Pd", "Pd", "Pd", "Pd", "Pd", "Pd", "Pd", "Pd", "Pd", "Pd", "Pd", "As", "As", "As", "As", "As", "As", "As", "As", "Pd", "Pd", "Pd", "Pd", "Pd", "Pd", "Pd", "Pd"], "cartesian_positions_angstrom": [[0.805, 9.001, -15.158], [-5.38, 6.83, -15.153], [-1.994, 7.804, -14.824], [-0.183, 1.828, -14.813], [-1.459, 3.975, -14.469], [-2.96, 9.956, -14.458], [2.027, 5.043, -14.442], [-5.907, 4.86, -14.274], [-4.782, 2.899, -13.878], [-3.316, 5.391, -13.863], [2.316, 8.249, -13.648], [0.511, 6.744, -13.641], [0.512, 3.787, -12.979], [-7.523, 3.875, -12.978], [-4.224, 8.152, -12.972], [-2.189, 2.371, -12.809], [-1.807, 7.203, -12.06], [-0.418, 9.462, -11.652], [-4.126, 5.952, -11.454], [1.93, 7.936, -11.323], [-0.052, 1.803, -11.292], [0.165, 5.715, -11.175], [-4.028, 9.987, -11.104], [-2.11, 6.033, -9.878], [-1.994, 10.002, -9.69], [2.059, 6.022, -9.522], [-2.01, 3.965, -8.629], [-5.972, 4.059, -8.559], [-5.988, 7.884, -8.499], [-2.015, 7.972, -8.404], [1.99, 8.114, -8.42], [-0.029, 4.023, -7.16], [-3.97, 4.008, -7.161], [-7.935, 4.001, -7.105], [-4.071, 8.0, -7.028], [0.004, 7.996, -7.013], [0.003, 10.028, -5.654], [-4.002, 5.978, -5.647], [-4.002, 10.018, -5.646], [0.001, 2.016, -5.671], [0.0, 5.983, -5.645], [2.001, 6.004, -4.245], [-2.001, 2.001, -4.245], [-2.001, 6.004, -4.245], [-2.001, 10.006, -4.245], [-6.004, 6.004, -4.245], [2.001, 8.005, -2.83], [-2.001, 4.002, -2.83], [-2.001, 8.005, -2.83], [-6.004, 4.002, -2.83], [-6.004, 8.005, -2.83], [-4.002, 8.005, -1.415], [0.0, 0.0, -1.415], [0.0, 4.002, -1.415], [0.0, 8.005, -1.415], [-4.002, 4.002, -1.415], [-4.002, 10.006, 0.0], [0.0, 2.001, 0.0], [0.0, 6.004, 0.0], [0.0, 10.006, 0.0], [-4.002, 6.004, 0.0], [-2.001, 6.004, 1.415], [-2.001, 10.006, 1.415], [-6.004, 6.004, 1.415], [2.001, 6.004, 1.415], [-2.001, 2.001, 1.415], [-2.001, 8.005, 2.83], [-6.004, 4.002, 2.83], [-6.004, 8.005, 2.83], [2.001, 8.005, 2.83], [-2.001, 4.002, 2.83], [0.0, 4.002, 4.245], [0.0, 8.005, 4.245], [-4.002, 4.002, 4.245], [-4.002, 8.005, 4.245], [4.002, 8.005, 4.245], [-0.004, 6.007, 5.666], [0.003, 9.995, 5.666], [-4.008, 6.004, 5.653], [-3.994, 10.004, 5.649], [-0.007, 2.005, 5.672], [2.013, 5.999, 7.058], [-2.019, 6.033, 7.075], [-2.0, 9.992, 7.076], [-6.002, 6.003, 7.078], [-2.01, 1.991, 7.101], [-2.06, 4.034, 8.488], [-5.975, 8.01, 8.478], [-6.002, 3.984, 8.492], [2.054, 7.964, 8.509], [-2.042, 8.018, 8.525], [-0.01, 3.944, 9.8], [0.012, 7.92, 9.843], [-4.066, 4.104, 9.958], [-3.924, 11.905, 9.992], [-4.043, 8.033, 10.031], [-0.054, 5.915, 11.21], [-3.861, 1.978, 11.214], [0.01, 1.995, 11.215], [-4.187, 6.06, 11.462], [-3.947, 9.988, 11.534], [-1.751, 9.085, 12.926], [1.832, 6.7, 12.922], [-6.308, 6.873, 12.986], [-2.044, 6.044, 13.002], [-1.841, 1.848, 13.059], [-3.946, 2.405, 13.599], [-0.254, 7.45, 14.106], [-6.199, 5.26, 14.757], [0.171, 5.053, 14.562], [-4.146, 9.86, 14.733], [-2.638, 3.919, 14.86], [-5.517, 2.958, 14.977], [2.82, 8.127, 14.758], [-3.286, 6.333, 15.097], [-0.254, 2.362, 15.362], [0.758, 9.253, 15.492], [-2.012, 8.321, 15.621], [-5.434, 7.478, 15.531], [1.617, 6.736, 16.561], [-1.492, 5.731, 16.803], [-7.496, 3.884, 16.738], [-4.579, 4.857, 16.786], [-4.325, 9.528, 17.174], [0.616, 4.451, 16.913], [-1.372, 10.421, 17.386], [-2.448, 3.46, 17.282], [-3.614, 7.332, 17.775], [-6.712, 6.374, 17.934], [-0.454, 8.238, 17.898], [-1.631, 1.271, 17.843], [3.157, 6.949, 19.177], [0.307, 5.865, 19.014], [-5.881, 4.004, 19.2], [-2.995, 4.998, 19.178], [-5.487, 8.306, 19.576], [-0.798, 3.374, 19.525], [-2.599, 9.332, 19.513], [-3.645, 2.357, 19.569], [-4.936, 6.058, 20.206], [0.054, 1.141, 19.889], [-1.817, 7.049, 19.76], [1.111, 8.069, 19.992], [-4.41, 9.551, 21.491], [0.652, 4.575, 21.254], [-1.392, 10.631, 21.474], [-2.411, 3.61, 21.502], [-3.008, 5.923, 21.854], [-6.332, 4.81, 21.881], [-0.236, 6.799, 21.717], [2.941, 7.871, 21.917], [-5.391, 7.391, 22.321], [-0.356, 2.553, 22.288], [-2.33, 8.524, 22.24], [0.629, 9.433, 22.218]]}, "structure_relaxed_in_r2scan": {"lattice_angstrom": [[4.002, 8.005, 0.0], [-8.005, 4.002, 0.0], [-0.956, 2.887, 38.554]], "species": ["Pd", "Pd", "Pd", "Pd", "As", "As", "As", "Be", "Pd", "Pd", "Be", "Pd", "Pd", "Pd", "Pd", "Pd", "Pd", "Te", "Te", "Pd", "Te", "Te", "Te", "Be", "Be", "Be", "Te", "Te", "Te", "Te", "Te", "Be", "Be", "Be", "Be", "Be", "Te", "Te", "Te", "Te", "Te", "Be", "Be", "Be", "Be", "Be", "Te", "Te", "Te", "Te", "Te", "Be", "Be", "Be", "Be", "Be", "Te", "Te", "Te", "Te", "Te", "Be", "Be", "Be", "Be", "Be", "Te", "Te", "Te", "Te", "Te", "Be", "Be", "Be", "Be", "Be", "Te", "Te", "Te", "Te", "Te", "Be", "Be", "Be", "Be", "Be", "Te", "Te", "Te", "Te", "Te", "Be", "Be", "Be", "Be", "Be", "Te", "Te", "Te", "Te", "Te", "Pd", "Pd", "Pd", "Pd", "Pd", "Be", "As", "As", "Pd", "Pd", "Pd", "Pd", "As", "As", "Pd", "Pd", "Pd", "Pd", "Pd", "Pd", "Pd", "Pd", "As", "As", "As", "As", "Pd", "Pd", "Pd", "Pd", "Pd", "Pd", "Pd", "Pd", "Pd", "Pd", "Pd", "Pd", "As", "As", "As", "As", "As", "As", "As", "As", "Pd", "Pd", "Pd", "Pd", "Pd", "Pd", "Pd", "Pd"], "cartesian_positions_angstrom": [[0.815, 9.016, -15.158], [-5.4, 6.839, -15.137], [-2.065, 7.795, -14.861], [-0.193, 1.785, -14.767], [-1.465, 3.992, -14.496], [-2.924, 9.993, -14.493], [2.014, 5.057, -14.388], [-5.957, 4.826, -14.363], [-4.748, 2.923, -13.889], [-3.319, 5.411, -13.894], [2.319, 8.267, -13.609], [0.499, 6.785, -13.622], [0.454, 3.772, -12.959], [-7.494, 3.865, -12.942], [-4.204, 8.156, -12.961], [-2.184, 2.398, -12.788], [-1.792, 7.25, -12.071], [-0.398, 9.488, -11.687], [-4.047, 5.935, -11.462], [1.92, 7.96, -11.279], [-0.055, 1.805, -11.266], [0.161, 5.712, -11.159], [-4.027, 9.972, -11.087], [-2.055, 6.011, -9.86], [-2.004, 9.996, -9.686], [2.063, 5.987, -9.546], [-2.013, 3.958, -8.588], [-5.969, 4.047, -8.539], [-6.002, 7.868, -8.488], [-2.013, 7.971, -8.41], [1.982, 8.066, -8.407], [-0.03, 4.013, -7.135], [-3.977, 4.014, -7.129], [-7.944, 4.002, -7.096], [-4.068, 8.002, -7.03], [-0.003, 7.994, -7.006], [0.002, 10.025, -5.656], [-4.004, 5.989, -5.647], [-4.001, 10.014, -5.65], [0.0, 2.008, -5.67], [-0.002, 5.983, -5.645], [2.001, 6.004, -4.245], [-2.001, 2.001, -4.245], [-2.001, 6.004, -4.245], [-2.001, 10.006, -4.245], [-6.004, 6.004, -4.245], [2.001, 8.005, -2.83], [-2.001, 4.002, -2.83], [-2.001, 8.005, -2.83], [-6.004, 4.002, -2.83], [-6.004, 8.005, -2.83], [-4.002, 8.005, -1.415], [0.0, 0.0, -1.415], [0.0, 4.002, -1.415], [0.0, 8.005, -1.415], [-4.002, 4.002, -1.415], [-4.002, 10.006, 0.0], [0.0, 2.001, 0.0], [0.0, 6.004, 0.0], [0.0, 10.006, 0.0], [-4.002, 6.004, 0.0], [-2.001, 6.004, 1.415], [-2.001, 10.006, 1.415], [-6.004, 6.004, 1.415], [2.001, 6.004, 1.415], [-2.001, 2.001, 1.415], [-2.001, 8.005, 2.83], [-6.004, 4.002, 2.83], [-6.004, 8.005, 2.83], [2.001, 8.005, 2.83], [-2.001, 4.002, 2.83], [0.0, 4.002, 4.245], [0.0, 8.005, 4.245], [-4.002, 4.002, 4.245], [-4.002, 8.005, 4.245], [4.002, 8.005, 4.245], [-0.004, 6.01, 5.672], [0.0, 9.996, 5.674], [-4.009, 6.007, 5.661], [-3.992, 10.004, 5.657], [-0.002, 2.006, 5.679], [2.016, 5.996, 7.058], [-2.018, 6.04, 7.074], [-2.0, 9.992, 7.083], [-6.0, 6.0, 7.084], [-2.007, 1.993, 7.094], [-2.057, 4.046, 8.476], [-5.975, 8.009, 8.488], [-6.002, 3.983, 8.505], [2.053, 7.966, 8.503], [-2.035, 8.026, 8.544], [-0.019, 3.962, 9.786], [0.03, 7.932, 9.852], [-4.049, 4.097, 9.95], [-3.945, 11.918, 9.982], [-4.042, 8.033, 10.039], [-0.05, 5.928, 11.209], [-3.841, 1.981, 11.201], [-0.01, 2.016, 11.18], [-4.185, 6.057, 11.457], [-3.962, 10.001, 11.548], [-1.761, 9.096, 12.897], [1.826, 6.719, 12.897], [-6.316, 6.874, 12.943], [-2.025, 6.025, 12.99], [-1.832, 1.874, 13.044], [-3.945, 2.401, 13.59], [-0.257, 7.488, 14.111], [-6.194, 5.292, 14.758], [0.222, 5.101, 14.557], [-4.158, 9.916, 14.713], [-2.643, 3.943, 14.839], [-5.537, 3.008, 14.93], [2.785, 8.16, 14.809], [-3.297, 6.356, 15.084], [-0.244, 2.406, 15.326], [0.721, 9.318, 15.505], [-2.01, 8.34, 15.592], [-5.434, 7.505, 15.502], [1.606, 6.737, 16.539], [-1.469, 5.73, 16.759], [-7.498, 3.851, 16.744], [-4.555, 4.828, 16.795], [-4.347, 9.494, 17.189], [0.622, 4.429, 16.926], [-1.351, 10.426, 17.33], [-2.41, 3.446, 17.274], [-3.597, 7.295, 17.73], [-6.712, 6.337, 17.894], [-0.444, 8.246, 17.878], [-1.614, 1.252, 17.814], [3.109, 6.942, 19.187], [0.293, 5.863, 19.017], [-5.841, 4.001, 19.202], [-2.98, 4.99, 19.174], [-5.467, 8.262, 19.529], [-0.782, 3.339, 19.516], [-2.638, 9.329, 19.459], [-3.58, 2.329, 19.593], [-4.918, 6.04, 20.22], [0.059, 1.11, 19.881], [-1.831, 7.062, 19.739], [1.092, 8.035, 20.07], [-4.436, 9.562, 21.512], [0.681, 4.569, 21.211], [-1.401, 10.612, 21.408], [-2.404, 3.591, 21.558], [-3.0, 5.901, 21.868], [-6.335, 4.777, 21.877], [-0.275, 6.751, 21.729], [2.915, 7.881, 21.927], [-5.403, 7.391, 22.321], [-0.313, 2.565, 22.268], [-2.33, 8.524, 22.213], [0.582, 9.408, 22.263]]}}], "notes_on_the_results": {"notes": ["in cell 1 the two interfaces together are rich in the semiconductor's anions, as the search could choose among a face's endings and add atoms; a real contact with fewer to draw on could have another barrier", "at hole barriers under 0.00 eV the Fermi level is inside r²SCAN's own valence band, whose holes may hold the barrier up", "in its cell the two crystals have mixed, so the interface isn't abrupt: the barrier there is that of the mixed layer found, and not of the contact's own crystal and face, and the interface energy includes the heat of that reaction, as far as this thin cell and short search let it go", "the search could add or remove atoms at the chemical potentials given, as if from a reservoir, and the interface energy includes what that gained; had the two crystals been their only source, with pure elements left over, the same cells would give 1.39 J/m², or less if those elements reacted in turn"]}, "run_times": ["structure search with the learned potential PET-MAD (155 atoms): 1,509 s on 16 vCPUs (AMD EPYC).", "r²SCAN relaxation in our DFT code (155 atoms): 199 s on 16 vCPUs (AMD EPYC).", "r²SCAN single point in our DFT code (155 atoms): 522 s on 60 vCPUs (AMD EPYC)."]}